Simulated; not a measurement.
{"formula": "FeSbSe", "space_group": "P2_1/c", "property": "point defect", "of": {"defect": "Se vacancy"}, "method": {"name": "HSE06 supercell at one k-point, with the atoms held where r²SCAN left them after a search in PBEsol, and corrected for its size", "program": "VASP 6.6.1, with our DFT code for the band gap and the permittivities, and pydefect 0.10.1 for the correction", "known_error": "Seven anion vacancies' levels were 0.5 eV from measured ones on average."}, "notes": ["Charges from +2 to −2 were calculated, in a supercell of 72 atoms whose images lie 11.5 Å apart. There, at one mean-value k-point, away from Γ, VASP relaxed 15 defect structures with PBEsol, and then, with r²SCAN, the best at each charge that the defect held. A relaxation stops, often at its first step in the second functional, once it is predicted to gain under 4 meV more in the first or 8 meV in the second, and that gain is counted. One that runs out of steps may have up to 50 meV left. The size correction (after Kumagai and Oba) uses a static permittivity of 34 to 36 by axis.", "VASP then ran HSE06 on four of the defect's structures and on the perfect cell, with the atoms held. Those are the states that were stable in r²SCAN or might become so, and the hybrid hasn't tested any other charge. The valence-band top is the perfect cell's highest level, moved by r²SCAN's step from its k-point to the true top, and the gap of 1.2 eV is HSE06's by our DFT code. These values leave out spin–orbit coupling, which hardly changes the ground state's gap."], "caution": "Some of these results are doubtful; see the notes after them.", "values": {"stable_charges": null, "transition_levels": null}, "structure": {"cell": {"a": 6.205, "b": 6.099, "c": 6.211, "beta": 113.35}, "sites": [["Fe", "4e", 0.2096, 0.0089, 0.202], ["Sb", "4e", 0.3569, 0.638, 0.1248], ["Se", "4e", 0.1461, 0.1376, 0.8278]], "relaxed_in": "r²SCAN", "starting_structure": "a calculated one from the Materials Project"}, "ground_state": {"method": "r²SCAN", "program": "our DFT code", "energy_above_hull_meV_per_atom": 137, "magnetic_order": "none"}, "notes_on_the_results": {"notes": ["Its levels in HSE06 aren't settled, since not every run finished soundly.", "Counting from the valence-band top, the study from r²SCAN's energies, in the same gap, has (+1/0) at 0.67 eV; (0/−1) at 0.92 eV. Not all of that study's levels are settled.", "These further numbers aren't settled. By HSE06's own states, at +1 and −2, the charge is +1 throughout the gap.", "The remaining notes are on the crystal's structure and ground state.", "Without spin–orbit coupling, a narrow gap in r²SCAN of a compound of Sb, Te, Hg or Tl can be too wide as well as too narrow."]}, "run_times": {"this_property": ["Our DFT code, r²SCAN single point (12 atoms, 48 k-points): 12 s on 4 vCPUs (AMD EPYC).", "Our DFT code, HSE06 single point with band energies (12 atoms, 72 k-points, bands at 8 k-points): 4.6 min on 16 vCPUs (AMD EPYC).", "Our DFT code, HSE06 single point (12 atoms, 72 k-points): 1.9 min on 16 vCPUs (AMD EPYC).", "Our DFT code, r²SCAN single point with band energies (12 atoms, 96 k-points, bands at 4 k-points): 15 s on 4 vCPUs (AMD EPYC).", "Our DFT code, r²SCAN DFPT Γ-point phonons, permittivity and Born charges with their ground state (12 atoms, 180 k-points, further k-points of its own for the field's response): 4.6 min on 16 vCPUs (Intel Xeon).", "pydefect, finite-size charge corrections, 17 runs: 2 to 3 s each on 4 vCPUs, summing to 36 s.", "Its runs, timed or not, include those on the perfect crystal, and the semilocal search for the defect's structures."]}}